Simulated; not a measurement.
{"formula": "ScMgB4", "space_group": "Immm", "property": "relaxed structure and formation energy", "method": {"name": "r²SCAN", "program": "dft", "known_error": "On alloys and other crystals with few anions or none in our tests, it missed measured formation enthalpies by 0.05 eV per atom and volumes by 1.5% on average. Its competing phases and elements may have used any of our builds. Put on one zero, their energies agreed within 0.13 meV per atom in nine of ten, but about one magnetic run in fifty ended in another state."}, "notes": ["A learned potential took the relaxation's first steps, and DFT finished it. No distortion of lower symmetry was looked for, except any that an order of spins or orbitals brings, so the crystal may be unstable against one.", "The hull is built from a list of measured and predicted phases of these elements, in the same method. Most of those were relaxed by a learned potential and then loosely by DFT, which in a few left the potential's cell as it was.", "In our tests the cohesive energies of 22 transition metals missed by 0.4 eV per atom on average, and a compound carries its elements' errors in proportion.", "The states at the Fermi level are averaged over about 0.1 eV.", "The formation energy is relative to hcp Sc (ferromagnetic in r²SCAN, unlike the real metal; the moments lower that metal by about 40 meV per Sc atom), hcp Mg and α-rhombohedral B.", "Our list of phases has no other structure of this formula, so none was compared."], "structure": {"cell": {"a": 3.114, "b": 5.344, "c": 7.091}, "sites": [["Sc", "2a", 0, 0, 0], ["Mg", "2c", 0.5, 0.5, 0], ["B", "8l", 0, 0.3303, 0.2551]], "relaxed_in": "r²SCAN", "before_relaxation": {"source": "a calculated one from the Open Quantum Materials Database", "space_group": "Immm", "cell": {"a": 3.112, "b": 5.332, "c": 7.092}, "sites": [["Sc", "2a", 0, 0, 0], ["Mg", "2c", 0.5, 0.5, 0], ["B", "8l", 0, 0.33, 0.2552]]}}, "values": {"formation_energy_eV_per_atom": -0.539, "energy_above_hull_meV_per_atom": 5, "cohesive_energy_eV_per_atom": 5.62, "band_gap_eV": 0.0, "states_at_fermi_level_per_eV_per_atom": 0.17, "unenhanced_sommerfeld_coefficient_mJ_per_K2_per_mol_of_atoms": 0.4, "density_g_per_cm3": 3.17, "volume_Å3_per_atom": 9.83, "magnetic_order": "none", "dimensions_of_bonding": 3, "is_polar": false, "nearest_neighbours_Å": {"B–B": 1.78, "Mg–B": 2.48, "Sc–B": 2.5}, "neighbours": {"Sc": "12 B (8 at 2.50 and 4 at 2.53 Å), 4 Mg at 3.09 Å and 2 Sc at 3.11 Å", "Mg": "12 B (4 at 2.48 and 8 at 2.55 Å), 4 Sc at 3.09 Å and 2 Mg at 3.11 Å", "B": "3 B (2 at 1.78 and 1 at 1.81 Å), 3 Mg (1 at 2.48 and 2 at 2.55 Å) and 3 Sc (2 at 2.50 and 1 at 2.53 Å)"}, "lowest_mixture_of_other_formulas": [{"formula": "Sc2MgB6", "space_group": "P6/mmm", "share_of_atoms": 0.75, "formation_energy_eV_per_atom": -0.666, "structure_is_from": "Alexandria"}, {"formula": "MgB2", "space_group": "P6/mmm", "share_of_atoms": 0.25, "formation_energy_eV_per_atom": -0.182, "structure_is_from": "the Materials Project"}], "energy_above_that_mixture_meV_per_atom": 5}, "notes_on_the_results": {"notes": ["The relaxed crystal is itself among the listed phases, one from OQMD.", "No moments survive from a start with parallel spins."]}, "run_times": {"relaxation_and_ground_state": ["The learned potential PET-MAD, first guess at the structure, which DFT may not use (6 atoms): 13 s on 4 vCPUs (AMD EPYC).", "r²SCAN single point, 4 runs (6 atoms): from 7 s (540 k-points, light settings) to 11 s (1,536 k-points) on 4 vCPUs (AMD EPYC), summing to 35 s.", "r²SCAN relaxation (6 atoms, 720 k-points, 7 steps): 14 s on 4 vCPUs (AMD EPYC).", "r²SCAN single point with band energies (6 atoms, 864 k-points, bands at 573 k-points): 7 s on 16 vCPUs (AMD EPYC).", "Together these used 6.0 vCPU-minutes."]}}